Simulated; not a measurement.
{"formula": "RbNaFe2Br8", "space_group": "C2/m", "property": "magnetic ordering temperature, exchange couplings and magnons", "method": {"name": "r²SCAN+U+rVV10 (U = 2.5 eV on Fe) fit to collinear orders' energies, with a classical Monte Carlo", "program": "The DFT code and UppASD 6.0.2", "known_error": "On oxides and fluorides with a U it was mostly too low, and came within a quarter of the measured ordering temperature for 7 of 9 in our first test but only 1 of 11 in a second, where it gave 0.1 to 2 times the measured one, and it was far too high for a ferromagnetic iodide."}, "notes": ["The couplings are from the energies of collinear orders, with the relaxed crystal held. 16 runs were made, in cells of up to 24 atoms. The k-meshes have 12 to 24 points.", "The Curie–Weiss temperature is much rougher than an ordering temperature, and can have the wrong sign where couplings compete.", "A coupling's neighbours are the number of such pairs that an atom of its first site has, on average.", "With the same couplings, quantum spins S would have mean-field and Curie–Weiss temperatures (S + 1)/S times as large as these classical ones.", "With a U the couplings and magnons may still be too strong. Classical spins order too low, which can hide that in the temperature.", "The remaining notes are on the crystal's structure and ground state.", "In our tests on five chlorides and bromides, the gap in r²SCAN with a U was up to 1.5 eV too narrow.", "r²SCAN+U+rVV10 can choose the wrong magnetic order, or give one to a crystal that really has none."], "caution": "Some of these results are doubtful; see the notes after them.", "structure": {"cell": {"a": 10.872, "b": 7.713, "c": 9.928, "beta": 99.39}, "sites": [["Rb", "2a", 0, 0, 0], ["Na", "2c", 0, 0, 0.5], ["Fe", "4i", 0.4051, 0, 0.7213], ["Br", "4i", 0.2673, 0, 0.5145], ["Br", "4i", 0.317, 0, 0.922], ["Br", "8j", 0.0363, 0.2538, 0.7249]], "relaxed_in": "r²SCAN+U+rVV10 (U = 2.5 eV on Fe)", "starting_structure": "a calculated one from the Alexandria database"}, "values": {"neel_temperature_K": 5.4, "mean_field_temperature_K": 16, "curie_weiss_temperature_K": -20, "model_keeps_the_order": true, "magnon_bandwidth_meV": 1.9, "fastest_magnon_speed_km_per_s": 1.6, "mean_spins_with_what_they_induce_μB": {"Fe": 5.0}, "chief_couplings": [{"pair": "Fe–Fe", "distance_Å": 5.15, "neighbours": 1, "spins": "opposed", "J_meV": -1.05}, {"pair": "Fe–Fe", "distance_Å": 5.58, "neighbours": 1, "spins": "parallel", "J_meV": 0.34}, {"pair": "Fe–Fe", "distance_Å": 6.38, "neighbours": 2, "spins": "half opposed", "J_meV": -0.44}, {"pair": "Fe–Fe", "distance_Å": 6.67, "neighbours": 4, "spins": "half opposed", "J_meV": -0.15}, {"pair": "Fe–Fe", "distance_Å": 7.71, "neighbours": 2, "spins": "opposed", "J_meV": -1.32}, {"pair": "Fe–Fe", "distance_Å": 7.94, "neighbours": 2, "spins": "half opposed", "J_meV": -0.17}]}, "ground_state": {"method": "r²SCAN+U+rVV10", "program": "dft", "energy_above_hull_meV_per_atom": 34, "magnetic_order": "antiferromagnetic"}, "notes_on_the_results": {"notes": ["They are fitted to E = −Σ J e·e over pairs of unit vectors, so a positive J favours parallel spins. There are 7 couplings, out to 9.2 Å, which take in those of longer bonds. Of the couplings, 1 is too small to tell from none, and taken as none. The fit misses the energies by 0.06 meV per spin, where those energies span 4.7 meV per spin. So large a misfit could hide weak couplings that matter, so the results are rough.", "All of one atom's couplings add up to: Fe +4.03 meV. In such a sum each counts as positive where it favours this order. In the model, parallel spins lie 4.6 meV per spin above this order, with the structure held.", "In the model this order is stable against every small turn, so no spiral, canting or other order lies lower.", "In one direction its order has next to no stiffness, since its layers or chains are hardly coupled or since couplings cancel, and a lone layer or chain of such spins never quite orders. So the Monte Carlo's figure is only an estimate: the temperature at which the order spreads across the finite sample that was simulated, or across one of its layers. Whether and where the real crystal orders would depend on its anisotropy and on quantum fluctuations, which are left out.", "The magnons are from linear spin-wave theory without anisotropy. The long waves' speed in the slowest direction couldn't be settled."]}, "run_times": {"this_property": ["r²SCAN+U+rVV10 single point, 14 runs (24 atoms, spin-polarised): from 9 s to 24 s (both of those: 12 k-points) on 16 vCPUs (Intel Xeon), summing to 3.7 min.", "r²SCAN+U+rVV10 single point, 2 runs (12 atoms, 24 k-points, spin-polarised): 17 to 22 s each on 4 vCPUs (Intel Xeon).", "UppASD, classical Heisenberg Monte Carlo temperature scan with the model's ground state and spin waves (4 spins and 24 couplings per cell, supercells of some thousands of spins): 55 s on 16 vCPUs (Intel Xeon).", "Together these used 76 vCPU-minutes."]}}